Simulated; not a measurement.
{"formula": "NiRh4Zn5", "space_group": "P4/mmm", "property": "Bader charges", "method": {"name": "r²SCAN, with Bader's analysis of the density", "program": "our DFT code", "known_error": "In our tests on over 100 crystals, our DFT code's and VASP's mean charges of an element differed by 0.01 e in the median, and by about 0.3 e at most, in perchlorates, where our DFT code's match a calculation with all the electrons."}, "notes": ["Sites are numbered by element in the order of the structure's list, and are given only where an element's atoms differ by 0.05 e or more.", "A Bader charge is not an oxidation state: in a salt it's usually smaller, and in an alloy it also counts how the atoms share the space.", "Our own script averages the atoms' charges, and gives any maximum of the density on a bond between two like atoms of a non-metal or metalloid to those atoms.", "Electrons between the atoms, as in an electride, count as an atom's unless the density has a maximum there."], "structure": {"cell": {"a": 2.969, "c": 14.71}, "sites": [["Ni", "1a", 0, 0, 0], ["Rh", "2g", 0, 0, 0.1925], ["Rh", "2g", 0, 0, 0.398], ["Zn", "1d", 0.5, 0.5, 0.5], ["Zn", "2h", 0.5, 0.5, 0.0924], ["Zn", "2h", 0.5, 0.5, 0.2955]], "relaxed_in": "r²SCAN", "starting_structure": "a calculated one from the Alexandria database"}, "values": {"mean_charges_e": {"Ni": -0.16, "Rh": -0.48, "Zn": 0.42}, "charges_of_unlike_sites_e": {"Zn1": 0.47, "Zn2": 0.35, "Zn3": 0.46}, "mean_basin_volumes_Å3": {"Ni": 12.2, "Rh": 16.1, "Zn": 10.6}}, "ground_state": {"method": "r²SCAN", "program": "our DFT code", "energy_above_hull_meV_per_atom": 4, "magnetic_order": "none"}, "run_times": {"this_property": ["Our DFT code, r²SCAN single point with Bader charges (10 atoms, 676 k-points): 33 s on 4 vCPUs (AMD EPYC)."]}}